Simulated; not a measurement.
{"reaction": "LaCl2(OtBu) → LaCl2 + OtBu", "what": "Loss of OtBu from (tert-butoxo)dichlorolanthanum as a radical, in the gas", "ligands": {"OtBu": "tert-butoxo"}, "about": "Each species is calculated as one uncharged molecule in vacuum, in its lowest form found, whatever its form in a real solid, liquid or vapour. Molecules are chosen to fill series, and some have never been made.", "series": ["Loss of OtBu from MCl2(OtBu) as a radical, in the gas", "Loss of X from LaCl2X as a radical, in the gas", "Loss of OtBu from La(OtBu)Z2 as a radical, in the gas"], "method": {"program": "The DFT code, in Gaussian basis sets, with all electrons and scalar relativity (X2C).", "structures": "Shapes, conformers and spins were searched with the learned potential OrbMol-v2. The lowest few of each spin were then relaxed in PBE0-D3(BJ), which also gave the harmonic vibrations. That used x2c-TZVPPall on C and H, and the energies' basis on other atoms.", "energies": "Single points on those structures, each with a search for lower electronic states, in x2c-TZVPPall (quadruple zeta from K on) with added diffuse functions, and with no counterpoise correction. Open shells are unrestricted, and so is a singlet where that lowers it. Each species has the spin that is lowest in ωB97M-V, which is the main method. ωB97M(2) is a double hybrid. Its second-order term can fail badly for a partly filled d shell, above all in the first row.", "CCSD(T)": "On restricted Hartree–Fock orbitals, in x2c-TZVPPall, plus MP2's change on going to x2c-QZVPPall with added diffuse functions. Hf to Hg instead have cc-pwCVTZ-PP and cc-pwCVQZ-PP, with core potentials. The valence is correlated, with any shells just under it, and the rest is frozen. It isn't extrapolated to a complete basis.", "thermal_terms": "An ideal gas at 1 bar, of rigid rotors with PBE0-D3(BJ)'s unscaled harmonic vibrations. The entropy of modes under about 100 cm⁻¹ is damped by Grimme's formula. Only one conformer counts, so entropies and free energies of floppy molecules are rough. All the methods share these terms, and the spin–orbit shift.", "charges_and_bond_orders": "Intrinsic charges and spin populations come from the DFT code's own form of intrinsic atomic orbitals, and bond orders are Wiberg–Mayer indices in similar orbitals.", "spin_orbit_coupling": "Its shift is that of self-consistent two-component PBE0, in a triple-zeta basis with spin–orbit core potentials on heavy atoms. A light degenerate radical has its first-order lowering instead, and a free F, Cl or Br atom has its hydride's shift plus that lowering (an atom's from the DFT code's built-in PBE atom)."}, "check_against_measurements": "This reaction counts as unchecked, as the check had too few cases like it. On 30 measured transition metals' bond enthalpies (nearly all to F, Cl or methyl, and none of them to Zr or Hf), ωB97M-V is off by a mean of 18 kJ/mol (4.8%), and passes the marks that were set beforehand.", "check_of_the_search": "Of 139 random reactions that were searched again, with 2.5 times the effort and other random starts, 0 of 263 species and 2 of 32 saddles came out over 4 kJ/mol lower. The largest fall in a barrier was 41 kJ/mol (13%). The reaction enthalpies moved by a mean of 0.1 kJ/mol (0.04%). That leaves out 1 whose repeat hadn't ended.", "products_less_reactants": {"enthalpy_at_298_K_kJ_per_mol": {"ωB97M-V": 504.5, "PBE0-D3(BJ)": 481.2, "r²SCAN-D4": 477.8, "ωB97M(2)": 500.6, "CCSD(T)": 501.3}, "agreement": "The 5 values agree on its sign. They span 27 kJ/mol, or 5% of ωB97M-V's.", "its_parts_kJ_per_mol": {"ωB97M-V electronic energy": 513.1, "spin–orbit shift": -0.8, "PBE0-D3(BJ) zero-point energy": -7.0, "heating to 298 K": -0.8}, "PBE0-D3(BJ)_entropy_at_298_K_J_per_mol_K": 164, "ωB97M-V_Gibbs_energy_at_1_bar_kJ_per_mol": {"298 K": 456, "500 K": 419, "700 K": 382}, "D3(BJ)_dispersion's_part_of_PBE0's_value_kJ_per_mol": 9.2}, "the_broken_bond_in_PBE0-D3(BJ)": {"ligand": "OtBu", "distances_Å": {"La–O": 2.069}, "bond_order": 1.19, "relaxed_force_constant_N_per_m": 281, "ligand's_intrinsic_charge_e": -0.29, "ligand's_Bader_charge_e": -0.64, "electronic_energy_to_part_the_unrelaxed_fragments_kJ_per_mol": 499, "their_relaxation_afterwards_kJ_per_mol": {"the rest": -5, "the ligand": -6}}, "ceilings_on_the_rate": {"method": "A rough ceiling, as no path was searched: the equilibrium constant, times the rate at which the two products would rejoin if every collision of hard spheres 5 Å across did so, and at most kT/h. A barrier to rejoining, a change of spin or the need to line up makes the real rate lower, perhaps by powers of ten. It's the forward rate alone, in the high-pressure limit, so a small molecule at a reactor's pressure can be far slower, and a surface far faster. The rates aren't checked against measurements, and an error of 10 kJ/mol changes one 8-fold at 300 °C. The methods share their entropies, whose error can be tenfold too, and isn't in the spread.", "200 °C": {"log10_of_the_rate_per_s": {"ωB97M-V": -37.1, "PBE0-D3(BJ)": -34.5, "r²SCAN-D4": -34.1, "ωB97M(2)": -36.6, "CCSD(T)": -36.7}, "spread_across_methods_in_powers_of_ten": 2.9, "in_ωB97M-V": {"set_by": "the products' parting", "ΔH_kJ_per_mol": 502, "log10_of_the_prefactor_of_exp(−ΔH/RT)_per_s": 18.4}}, "300 °C": {"log10_of_the_rate_per_s": {"ωB97M-V": -27.3, "PBE0-D3(BJ)": -25.1, "r²SCAN-D4": -24.8, "ωB97M(2)": -26.9, "CCSD(T)": -27.0}, "spread_across_methods_in_powers_of_ten": 2.4, "in_ωB97M-V": {"set_by": "the products' parting", "ΔH_kJ_per_mol": 501, "log10_of_the_prefactor_of_exp(−ΔH/RT)_per_s": 18.4}}, "400 °C": {"log10_of_the_rate_per_s": {"ωB97M-V": -20.4, "PBE0-D3(BJ)": -18.6, "r²SCAN-D4": -18.3, "ωB97M(2)": -20.1, "CCSD(T)": -20.1}, "spread_across_methods_in_powers_of_ten": 2.1, "in_ωB97M-V": {"set_by": "the products' parting", "ΔH_kJ_per_mol": 500, "log10_of_the_prefactor_of_exp(−ΔH/RT)_per_s": 18.4}}}, "species": [{"species": "LaCl2(OtBu)", "name": "(tert-butoxo)dichlorolanthanum", "formula": "C4H9Cl2LaO", "spin": "singlet", "starts_relaxed": {"by the learned potential": 32, "by DFT, until clearly higher": 2}, "in_PBE0-D3(BJ)": {"bonds_to_the_centre": [{"ligand": "Cl", "count": 2, "distances_Å": {"La–Cl": 2.615}, "bond_order": 0.92, "relaxed_force_constant_N_per_m": 141, "ligand's_intrinsic_charge_e": -0.46}, {"ligand": "OtBu", "count": 1, "distances_Å": {"La–O": 2.069}, "bond_order": 1.19, "relaxed_force_constant_N_per_m": 281, "ligand's_intrinsic_charge_e": -0.29}], "angles_degrees": {"Cl–La–Cl": [121], "Cl–La–O": [113]}, "centre's_charge_e": {"intrinsic": 1.21, "Bader": 2.12}, "dipole_moment_D": 4.86, "highest_filled_level_eV": -8.07, "orbital_gap_eV": 6.1, "zero_point_energy_kJ_per_mol": 332.4, "entropy_at_298_K_J_per_mol_K": 476, "strongest_harmonic_infrared_bands_[cm⁻¹,km/mol]": [[296, 69], [307, 132], [1016, 400], [1220, 222], [3130, 75]], "atoms_Å": "La 0.000 0.000 0.000; Cl -0.466 0.515 -2.521; Cl 2.446 -0.256 0.888; C -3.582 -2.085 0.969; C -2.133 -2.439 1.268; C -1.914 -2.599 2.765; C -1.729 -3.707 0.530; O -1.313 -1.380 0.809; H -4.254 -2.877 1.303; H -3.860 -1.162 1.482; H -3.723 -1.941 -0.103; H -0.866 -2.820 2.973; H -2.524 -3.411 3.165; H -2.184 -1.679 3.288; H -0.682 -3.943 0.727; H -1.861 -3.578 -0.546; H -2.337 -4.555 0.850"}}, {"species": "LaCl2", "name": "lanthanum dichloride", "formula": "Cl2La", "spin": "doublet", "⟨S²⟩_in_ωB97M-V": 0.751, "starts_relaxed": {"by the learned potential": 8, "by DFT, until clearly higher": 3}, "in_PBE0-D3(BJ)": {"bonds_to_the_centre": [{"ligand": "Cl", "count": 2, "distances_Å": {"La–Cl": 2.543}, "bond_order": 1.11, "relaxed_force_constant_N_per_m": 169, "ligand's_intrinsic_charge_e": -0.36}], "angles_degrees": {"Cl–La–Cl": [116]}, "centre's_charge_e": {"intrinsic": 0.72, "Bader": 1.41}, "centre's_intrinsic_spin_population": 1.02, "dipole_moment_D": 4.86, "highest_filled_level_eV": -4.35, "orbital_gap_eV": 2.19, "zero_point_energy_kJ_per_mol": 4.2, "entropy_at_298_K_J_per_mol_K": 317, "strongest_harmonic_infrared_bands_[cm⁻¹,km/mol]": [[323, 160]], "atoms_Å": "La 0.000 0.000 0.000; Cl -2.368 -0.686 0.623; Cl 1.252 -1.591 -1.539"}}, {"species": "OtBu", "name": "tert-butoxyl radical", "formula": "C4H9O", "smiles": "CC(C)(C)[O]", "spin": "doublet", "⟨S²⟩_in_ωB97M-V": 0.754}], "run_times": ["search over shapes, conformers and spins, with the learned potential OrbMol-v2, 3 runs (3 to 17 atoms): 11 to 67 s each on 4 vCPUs (AMD EPYC, Intel Xeon).", "PBE0-D3(BJ) relaxations and vibrations, in the DFT code (17 atoms): 471 s on 8 vCPUs (AMD EPYC).", "single points in four functionals, with PBE0's charges and bond orders, in the DFT code (17 atoms): 214 s on 8 vCPUs (AMD EPYC).", "PBE0-D3(BJ) relaxations and vibrations, in the DFT code, 2 runs (3 to 14 atoms): 50 to 355 s each on 4 vCPUs (AMD EPYC).", "single points in four functionals, with PBE0's charges and bond orders, in the DFT code, 2 runs (3 to 14 atoms): 85 to 116 s each on 4 vCPUs (AMD EPYC).", "PBE0 single points without and with spin–orbit coupling, in the DFT code (17 atoms): 16 s on 8 vCPUs (AMD EPYC).", "CCSD(T) in a triple-zeta basis, and MP2 in a quadruple-zeta one, in the DFT code (17 atoms): 494 s on 32 vCPUs (AMD EPYC).", "PBE0 single points without and with spin–orbit coupling, in the DFT code, 2 runs (3 to 14 atoms): 23 to 50 s each on 4 vCPUs (AMD EPYC).", "CCSD(T) in a triple-zeta basis, and MP2 in a quadruple-zeta one, in the DFT code (3 atoms): 99 s on 8 vCPUs (AMD EPYC).", "CCSD(T) in a triple-zeta basis, and MP2 in a quadruple-zeta one, in the DFT code (14 atoms): 158 s on 16 vCPUs (AMD EPYC).", "PBE0-D3(BJ) single points of the two unrelaxed fragments, in the DFT code (3 atoms): 21 s on 8 vCPUs (AMD EPYC)."]}